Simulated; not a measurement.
{"material": "amorphous Al₀.₉P₀.₁O₁.₆ on GaN", "family": "amorphous insulators on GaN and silicon carbide", "design": {"channel": "GaN", "host": "Al", "guest": "P", "share": 0.1, "nitrogen": 0}, "what": "one periodic stack of amorphous Al₀.₉P₀.₁O₁.₆ and GaN(0001), with two interfaces", "formula": "Al45Ga120H18N120O89P5", "method": "Quenched from the melt with the learned potential PET-MAD, and partly relaxed in r²SCAN with the channel's inner planes held. The barriers use this stack's line-up, HSE06 edges for the channel, and dielectric-dependent PBE0 edges for the vibrating glass. The channel is two mirrored halves, whose backs are capped with hydrogen and face each other across a gap.", "check_against_measurements": {"summary": "Barriers for holes were compared with 18 photoemission values from three groups, mostly of simple oxides on GaN. A change of insulator within one group's values was 0.63 eV off, against 1.03 eV for predicting no change, but among the metal oxides alone it was hardly better than predicting no change. Barriers for electrons failed the same check (1.6 eV off, no better than no change), and oxynitrides, the interface's own dipole and the other properties are unchecked.", "properties": {"barrier for holes": {"bar": "missed, with an error in a change of 0.63 eV, where 0.5 was allowed and predicting no change gives 1.03", "least_change_taken_as_resolved": "0.65 eV"}}, "failed": {"barrier for electrons": "an error in a change of 1.63 eV, against a bar of 0.50 and 1.60 for predicting no change"}}, "known_limit": "Against 12 measured cases on GaN and SiC, ten of this method's conduction edges were within about 0.8 eV, as often high as low. MgO's was about 3 eV too low, and that of an oxide of Al and Ti 1.5 eV too high. So a change in the barrier for electrons between insulators was no better than predicting none.", "caveats": ["By our own rule, a cell is partly crystallised if its cations' strongest Bragg peak is over half a perfect crystal's. Glassy ones have 0.15 to 0.4 of it, and some lie between.", "The hybrid's gaps of these glasses can miss those of real films by about 2 eV either way. Silica's is 9.9 eV against a measured 8.9 (Afanas'ev and Stesmans, 2000), and MgO's barriers on GaN are 2.3 eV for holes and 0.1 for electrons, against a measured 1.2 and 2.8 (Supardan and colleagues, 2019)."], "against_photoemission": "This very pair wasn't compared. In the check's Al₂O₃ on GaN, the insulator's conduction edge over the channel's valence edge is 0.13 eV above the median of 3 series of measurements (whose values span 0.8 eV), and the barrier for holes is within 0.1 eV of the median of 2 series of measurements (whose values span 0.8 eV). This design may miss by another amount.", "quench_ps": 13.8, "partly_crystallised": false, "strongest_bragg_peak_of_the_cations": 0.244, "barriers_ev": {"electrons": 3.901, "holes": 0.526}, "r2scan_gap_at_one_k_point_ev": 0.096, "largest_force_left_ev_angstrom": 0.089, "structure_from_learned_potential": {"lattice_angstrom": [[9.567, 5.524, 0.0], [-9.567, 5.524, 0.0], [0.0, 0.0, 48.521]], "sites_fractional": [["Ga", 0.0011, 0.4957, 0.58], ["Ga", 0.1687, 0.8331, 0.5782], ["Ga", 0.9979, 0.0002, 0.58], ["Ga", 0.171, 0.3311, 0.5763], ["Ga", 0.3318, 0.6638, 0.5776], ["Ga", 0.3344, 0.1605, 0.5767], ["Ga", 0.5029, 0.5039, 0.578], ["Ga", 0.6632, 0.836, 0.5784], ["Ga", 0.5021, 0.0008, 0.5761], ["Ga", 0.6735, 0.3311, 0.5742], ["Ga", 0.8304, 0.6709, 0.5812], ["Ga", 0.8347, 0.1747, 0.5809], ["N", 0.1641, 0.6637, 0.5653], ["N", 0.3341, 0.9965, 0.5637], ["N", 0.1691, 0.1642, 0.5641], ["N", 0.3358, 0.4999, 0.5642], ["N", 0.496, 0.8311, 0.5646], ["N", 0.5042, 0.334, 0.5667], ["N", 0.6664, 0.6704, 0.5646], ["N", 0.8313, 0.0045, 0.5668], ["N", 0.6676, 0.1653, 0.5634], ["N", 0.8365, 0.5034, 0.5669], ["N", 0.0002, 0.8331, 0.5666], ["N", 0.0047, 0.3336, 0.5654], ["Ga", 0.1663, 0.6662, 0.525], ["Ga", 0.333, 0.9989, 0.524], ["Ga", 0.1662, 0.1658, 0.5244], ["Ga", 0.3336, 0.5002, 0.5243], ["Ga", 0.4996, 0.8325, 0.5244], ["Ga", 0.4998, 0.3337, 0.5246], ["Ga", 0.6671, 0.6676, 0.5249], ["Ga", 0.8333, 0.0011, 0.5257], ["Ga", 0.6673, 0.1658, 0.5236], ["Ga", 0.8354, 0.5024, 0.5251], ["Ga", 1.0, 0.8335, 0.5257], ["Ga", 0.0002, 0.3333, 0.5251], ["N", 0.0, 0.5, 0.5115], ["N", 0.1667, 0.8333, 0.5115], ["N", 0.0, 0.0, 0.5115], ["N", 0.1667, 0.3333, 0.5115], ["N", 0.3333, 0.6667, 0.5115], ["N", 0.3333, 0.1667, 0.5115], ["N", 0.5, 0.5, 0.5115], ["N", 0.6667, 0.8333, 0.5115], ["N", 0.5, 0.0, 0.5115], ["N", 0.6667, 0.3333, 0.5115], ["N", 0.8333, 0.6667, 0.5115], ["N", 0.8333, 0.1667, 0.5115], ["Ga", 0.0, 0.5, 0.4712], ["Ga", 0.1667, 0.8333, 0.4712], ["Ga", 0.0, 0.0, 0.4712], ["Ga", 0.1667, 0.3333, 0.4712], ["Ga", 0.3333, 0.6667, 0.4712], ["Ga", 0.3333, 0.1667, 0.4712], ["Ga", 0.5, 0.5, 0.4712], ["Ga", 0.6667, 0.8333, 0.4712], ["Ga", 0.5, 0.0, 0.4712], ["Ga", 0.6667, 0.3333, 0.4712], ["Ga", 0.8333, 0.6667, 0.4712], ["Ga", 0.8333, 0.1667, 0.4712], ["N", 0.1667, 0.6667, 0.458], ["N", 0.3333, 1.0, 0.458], ["N", 0.1667, 0.1667, 0.458], ["N", 0.3333, 0.5, 0.458], ["N", 0.5, 0.8333, 0.458], ["N", 0.5, 0.3333, 0.458], ["N", 0.6667, 0.6667, 0.458], ["N", 0.8333, 1.0, 0.458], ["N", 0.6667, 0.1667, 0.458], ["N", 0.8333, 0.5, 0.458], ["N", 0.0, 0.8333, 0.458], ["N", 1.0, 0.3333, 0.458], ["Ga", 0.1667, 0.6667, 0.4177], ["Ga", 0.3333, 1.0, 0.4177], ["Ga", 0.1667, 0.1667, 0.4177], ["Ga", 0.3333, 0.5, 0.4177], ["Ga", 0.5, 0.8333, 0.4177], ["Ga", 0.5, 0.3333, 0.4177], ["Ga", 0.6667, 0.6667, 0.4177], ["Ga", 0.8333, 1.0, 0.4177], ["Ga", 0.6667, 0.1667, 0.4177], ["Ga", 0.8333, 0.5, 0.4177], ["Ga", 0.0, 0.8333, 0.4177], ["Ga", 1.0, 0.3333, 0.4177], ["N", 0.0, 0.5, 0.4045], ["N", 0.1667, 0.8333, 0.4045], ["N", 0.0, 0.0, 0.4045], ["N", 0.1667, 0.3333, 0.4045], ["N", 0.3333, 0.6667, 0.4045], ["N", 0.3333, 0.1667, 0.4045], ["N", 0.5, 0.5, 0.4045], ["N", 0.6667, 0.8333, 0.4045], ["N", 0.5, 0.0, 0.4045], ["N", 0.6667, 0.3333, 0.4045], ["N", 0.8333, 0.6667, 0.4045], ["N", 0.8333, 0.1667, 0.4045], ["Ga", 0.0, 0.5, 0.3642], ["Ga", 0.1667, 0.8333, 0.3642], ["Ga", 0.0, 0.0, 0.3642], ["Ga", 0.1667, 0.3333, 0.3642], ["Ga", 0.3333, 0.6667, 0.3642], ["Ga", 0.3333, 0.1667, 0.3642], ["Ga", 0.5, 0.5, 0.3642], ["Ga", 0.6667, 0.8333, 0.3642], ["Ga", 0.5, 0.0, 0.3642], ["Ga", 0.6667, 0.3333, 0.3642], ["Ga", 0.8333, 0.6667, 0.3642], ["Ga", 0.8333, 0.1667, 0.3642], ["N", 0.1667, 0.6667, 0.351], ["N", 0.3333, 1.0, 0.351], ["N", 0.1667, 0.1667, 0.351], ["N", 0.3333, 0.5, 0.351], ["N", 0.5, 0.8333, 0.351], ["N", 0.5, 0.3333, 0.351], ["N", 0.6667, 0.6667, 0.351], ["N", 0.8333, 1.0, 0.351], ["N", 0.6667, 0.1667, 0.351], ["N", 0.8333, 0.5, 0.351], ["N", 0.0, 0.8333, 0.351], ["N", 1.0, 0.3333, 0.351], ["H", 0.3333, 1.0, 0.3299], ["H", 0.1667, 0.1667, 0.3299], ["H", 0.3333, 0.5, 0.3299], ["H", 0.5, 0.8333, 0.3299], ["H", 0.6667, 0.6667, 0.3299], ["H", 0.6667, 0.1667, 0.3299], ["H", 0.8333, 0.5, 0.3299], ["H", 0.0, 0.8333, 0.3299], ["H", 1.0, 0.3333, 0.3299], ["Ga", 0.0027, 0.5042, 0.0037], ["Ga", 0.1705, 0.832, 0.0006], ["Ga", 0.0116, 0.0054, 0.9979], ["Ga", 0.1758, 0.3321, 0.0012], ["Ga", 0.3313, 0.6656, 0.0039], ["Ga", 0.3397, 0.1682, 0.9996], ["Ga", 0.5046, 0.5092, 0.9994], ["Ga", 0.6681, 0.8361, 0.0019], ["Ga", 0.5065, 0.0026, 0.9974], ["Ga", 0.669, 0.3401, 0.9991], ["Ga", 0.8334, 0.6691, 0.0007], ["Ga", 0.8365, 0.1681, 0.0067], ["N", 0.1682, 0.6684, 0.0161], ["N", 0.3397, 0.0007, 0.012], ["N", 0.1743, 0.1674, 0.0143], ["N", 0.3368, 0.5018, 0.0145], ["N", 0.4996, 0.8365, 0.013], ["N", 0.5031, 0.3399, 0.0123], ["N", 0.6686, 0.671, 0.0144], ["N", 0.8404, 0.0025, 0.0129], ["N", 0.6695, 0.1713, 0.0127], ["N", 0.8335, 0.5011, 0.0137], ["N", 0.0035, 0.8348, 0.0121], ["N", 0.0062, 0.3348, 0.0126], ["Ga", 0.1672, 0.6678, 0.0552], ["Ga", 0.3342, 0.0002, 0.053], ["Ga", 0.1677, 0.1661, 0.0538], ["Ga", 0.3345, 0.4999, 0.0543], ["Ga", 0.5, 0.8346, 0.0538], ["Ga", 0.4999, 0.3344, 0.053], ["Ga", 0.6664, 0.6663, 0.0541], ["Ga", 0.835, 0.9987, 0.0541], ["Ga", 0.6649, 0.1672, 0.0539], ["Ga", 0.8322, 0.5, 0.0539], ["Ga", 0.0006, 0.8337, 0.053], ["Ga", 0.0026, 0.3348, 0.0545], ["N", 0.0, 0.5, 0.0667], ["N", 0.1667, 0.8333, 0.0667], ["N", 0.0, 0.0, 0.0667], ["N", 0.1667, 0.3333, 0.0667], ["N", 0.3333, 0.6667, 0.0667], ["N", 0.3333, 0.1667, 0.0667], ["N", 0.5, 0.5, 0.0667], ["N", 0.6667, 0.8333, 0.0667], ["N", 0.5, 0.0, 0.0667], ["N", 0.6667, 0.3333, 0.0667], ["N", 0.8333, 0.6667, 0.0667], ["N", 0.8333, 0.1667, 0.0667], ["Ga", 0.0, 0.5, 0.1071], ["Ga", 0.1667, 0.8333, 0.1071], ["Ga", 0.0, 0.0, 0.1071], ["Ga", 0.1667, 0.3333, 0.1071], ["Ga", 0.3333, 0.6667, 0.1071], ["Ga", 0.3333, 0.1667, 0.1071], ["Ga", 0.5, 0.5, 0.1071], ["Ga", 0.6667, 0.8333, 0.1071], ["Ga", 0.5, 0.0, 0.1071], ["Ga", 0.6667, 0.3333, 0.1071], ["Ga", 0.8333, 0.6667, 0.1071], ["Ga", 0.8333, 0.1667, 0.1071], ["N", 0.1667, 0.6667, 0.1202], ["N", 0.3333, 1.0, 0.1202], ["N", 0.1667, 0.1667, 0.1202], ["N", 0.3333, 0.5, 0.1202], ["N", 0.5, 0.8333, 0.1202], ["N", 0.5, 0.3333, 0.1202], ["N", 0.6667, 0.6667, 0.1202], ["N", 0.8333, 1.0, 0.1202], ["N", 0.6667, 0.1667, 0.1202], ["N", 0.8333, 0.5, 0.1202], ["N", 0.0, 0.8333, 0.1202], ["N", 1.0, 0.3333, 0.1202], ["Ga", 0.1667, 0.6667, 0.1606], ["Ga", 0.3333, 1.0, 0.1606], ["Ga", 0.1667, 0.1667, 0.1606], ["Ga", 0.3333, 0.5, 0.1606], ["Ga", 0.5, 0.8333, 0.1606], ["Ga", 0.5, 0.3333, 0.1606], ["Ga", 0.6667, 0.6667, 0.1606], ["Ga", 0.8333, 1.0, 0.1606], ["Ga", 0.6667, 0.1667, 0.1606], ["Ga", 0.8333, 0.5, 0.1606], ["Ga", 0.0, 0.8333, 0.1606], ["Ga", 1.0, 0.3333, 0.1606], ["N", 0.0, 0.5, 0.1738], ["N", 0.1667, 0.8333, 0.1738], ["N", 0.0, 0.0, 0.1738], ["N", 0.1667, 0.3333, 0.1738], ["N", 0.3333, 0.6667, 0.1738], ["N", 0.3333, 0.1667, 0.1738], ["N", 0.5, 0.5, 0.1738], ["N", 0.6667, 0.8333, 0.1738], ["N", 0.5, 0.0, 0.1738], ["N", 0.6667, 0.3333, 0.1738], ["N", 0.8333, 0.6667, 0.1738], ["N", 0.8333, 0.1667, 0.1738], ["Ga", 0.0, 0.5, 0.2141], ["Ga", 0.1667, 0.8333, 0.2141], ["Ga", 0.0, 0.0, 0.2141], ["Ga", 0.1667, 0.3333, 0.2141], ["Ga", 0.3333, 0.6667, 0.2141], ["Ga", 0.3333, 0.1667, 0.2141], ["Ga", 0.5, 0.5, 0.2141], ["Ga", 0.6667, 0.8333, 0.2141], ["Ga", 0.5, 0.0, 0.2141], ["Ga", 0.6667, 0.3333, 0.2141], ["Ga", 0.8333, 0.6667, 0.2141], ["Ga", 0.8333, 0.1667, 0.2141], ["N", 0.1667, 0.6667, 0.2273], ["N", 0.3333, 1.0, 0.2273], ["N", 0.1667, 0.1667, 0.2273], ["N", 0.3333, 0.5, 0.2273], ["N", 0.5, 0.8333, 0.2273], ["N", 0.5, 0.3333, 0.2273], ["N", 0.6667, 0.6667, 0.2273], ["N", 0.8333, 1.0, 0.2273], ["N", 0.6667, 0.1667, 0.2273], ["N", 0.8333, 0.5, 0.2273], ["N", 0.0, 0.8333, 0.2273], ["N", 1.0, 0.3333, 0.2273], ["H", 0.3333, 1.0, 0.2483], ["H", 0.1667, 0.1667, 0.2483], ["H", 0.3333, 0.5, 0.2483], ["H", 0.5, 0.8333, 0.2483], ["H", 0.6667, 0.6667, 0.2483], ["H", 0.6667, 0.1667, 0.2483], ["H", 0.8333, 0.5, 0.2483], ["H", 0.0, 0.8333, 0.2483], ["H", 1.0, 0.3333, 0.2483], ["O", 0.2119, 0.3969, 0.712], ["Al", 0.3459, 0.5539, 0.845], ["O", 0.6671, 0.2732, 0.6952], ["O", 0.2737, 0.6135, 0.966], ["O", 0.148, 0.2271, 0.7585], ["Al", 0.3277, 0.4991, 0.9483], ["Al", 0.2796, 0.0126, 0.7317], ["O", 0.079, 0.9353, 0.7336], ["Al", 0.9347, 0.4378, 0.7464], ["O", 0.2898, 0.1378, 0.706], ["O", 0.0566, 0.0395, 0.9624], ["Al", 0.4914, 0.1236, 0.8277], ["P", 0.233, 0.0798, 0.6778], ["Al", 0.2658, 0.7347, 0.738], ["O", 0.9014, 0.4705, 0.7115], ["O", 0.1933, 0.7918, 0.9639], ["O", 0.303, 0.093, 0.7657], ["Al", 0.7329, 0.9102, 0.7324], ["Al", 0.8416, 0.1143, 0.6823], ["Al", 0.3559, 0.9816, 0.6316], ["O", 0.6455, 0.798, 0.9173], ["Al", 0.6507, 0.6837, 0.6299], ["Al", 0.1745, 0.6643, 0.6312], ["O", 0.7259, 0.0332, 0.6568], ["O", 0.8431, 0.1354, 0.8455], ["O", 0.996, 0.3225, 0.7566], ["O", 0.654, 0.3403, 0.9606], ["O", 0.9933, 0.117, 0.6967], ["O", 0.0258, 0.5114, 0.6184], ["O", 0.516, 0.5675, 0.7134], ["O", 0.5784, 0.5076, 0.7723], ["Al", 0.8452, 0.0441, 0.8155], ["O", 0.6095, 0.6781, 0.6639], ["O", 0.5983, 0.7814, 0.7505], ["O", 0.9951, 0.5245, 0.8636], ["O", 0.3543, 0.6963, 0.7079], ["O", 0.8354, 0.4446, 0.7799], ["O", 0.6772, 0.6924, 0.866], ["O", 0.162, 0.6648, 0.6658], ["Al", 0.912, 0.3611, 0.64], ["Al", 0.5322, 0.2765, 0.8806], ["Al", 0.6378, 0.1515, 0.722], ["Al", 0.7427, 0.2512, 0.7809], ["O", 0.0883, 0.9497, 0.6783], ["O", 0.0784, 0.933, 0.7915], ["O", 0.6274, 0.8249, 0.6165], ["O", 0.8327, 0.4317, 0.6607], ["Al", 0.6715, 0.6944, 0.8274], ["O", 0.8164, 0.2529, 0.6125], ["O", 0.6927, 0.586, 0.9194], ["Al", 0.4118, 0.0214, 0.7755], ["Al", 0.1627, 0.9162, 0.8214], ["O", 0.7058, 0.4238, 0.8745], ["O", 0.3504, 0.5034, 0.7646], ["Al", 0.5153, 0.1737, 0.9447], ["O", 0.3133, 0.1206, 0.6143], ["O", 0.6588, 0.8384, 0.9646], ["O", 0.7299, 0.5302, 0.693], ["O", 0.7865, 0.6452, 0.9642], ["Al", 0.5752, 0.8914, 0.9384], ["O", 0.0185, 0.0395, 0.6162], ["O", 0.8044, 0.2406, 0.8869], ["O", 0.3056, 0.6292, 0.6162], ["Al", 0.1298, 0.2955, 0.6817], ["O", 0.4985, 0.5576, 0.9617], ["O", 0.8033, 0.134, 0.7894], ["Al", 0.7619, 0.5593, 0.7834], ["Al", 0.3132, 0.6839, 0.9], ["O", 0.2236, 0.3341, 0.9643], ["O", 0.7254, 0.05, 0.7134], ["O", 0.6102, 0.1291, 0.8532], ["O", 0.3443, 0.9825, 0.8138], ["Al", 0.2801, 0.2238, 0.8403], ["O", 0.419, 0.8135, 0.9229], ["O", 0.4958, 0.5299, 0.6162], ["Al", 0.6122, 0.7961, 0.8812], ["O", 0.8852, 0.984, 0.7539], ["O", 0.2068, 0.5807, 0.8361], ["O", 0.4206, 0.88, 0.6562], ["O", 0.2263, 0.2253, 0.9135], ["O", 0.5131, 0.016, 0.614], ["O", 0.5506, 0.0345, 0.9592], ["O", 0.7443, 0.5984, 0.8172], ["Al", 0.6768, 0.6548, 0.6938], ["O", 0.4747, 0.5725, 0.821], ["O", 0.0989, 0.7413, 0.8338], ["P", 0.7344, 0.1207, 0.866], ["Al", 0.2047, 0.173, 0.9467], ["Al", 0.1778, 0.4024, 0.748], ["Al", 0.5252, 0.6042, 0.7492], ["Al", 0.6543, 0.546, 0.8843], ["O", 0.6721, 0.9786, 0.8812], ["O", 0.8001, 0.8289, 0.7073], ["O", 0.8695, 0.4755, 0.9198], ["O", 0.7931, 0.6782, 0.6169], ["O", 0.1551, 0.625, 0.9229], ["O", 0.2144, 0.3301, 0.6143], ["O", 0.5714, 0.1664, 0.7949], ["Al", 0.311, 0.3725, 0.8939], ["Al", 0.5818, 0.9336, 0.6379], ["O", 0.1672, 0.048, 0.8422], ["O", 0.9755, 0.286, 0.6658], ["O", 0.3574, 0.1631, 0.9611], ["O", 0.7327, 0.8698, 0.823], ["O", 0.2114, 0.828, 0.6158], ["Al", 0.9854, 0.9554, 0.7062], ["Al", 0.9633, 0.1596, 0.7692], ["O", 0.3099, 0.5121, 0.9132], ["O", 0.4759, 0.0715, 0.738], ["O", 0.3283, 0.8445, 0.7661], ["O", 0.2256, 0.7319, 0.8754], ["Al", 0.3024, 0.7882, 0.6841], ["Al", 0.8581, 0.423, 0.8863], ["Al", 0.9658, 0.8711, 0.7625], ["O", 0.2572, 0.857, 0.7131], ["O", 0.2131, 0.1967, 0.6622], ["Al", 0.1832, 0.1623, 0.6253], ["O", 0.4426, 0.2253, 0.8488], ["O", 0.4325, 0.6799, 0.8726], ["O", 0.7543, 0.265, 0.7456], ["Al", 0.1812, 0.1318, 0.7838], ["O", 0.2895, 0.4638, 0.6647], ["O", 0.1312, 0.5631, 0.7458], ["Al", 0.665, 0.6926, 0.9437], ["Al", 0.7646, 0.5041, 0.9404], ["P", 0.1303, 0.6465, 0.8515], ["O", 0.3128, 0.2816, 0.8055], ["P", 0.7837, 0.4269, 0.6904], ["Al", 0.3324, 0.4944, 0.6298], ["O", 0.4823, 0.4066, 0.8894], ["Al", 0.3606, 0.5475, 0.697], ["P", 0.1548, 0.6463, 0.9528], ["O", 0.5177, 0.1845, 0.9101], ["O", 0.8498, 0.6983, 0.7616], ["Al", 0.4239, 0.4502, 0.7921], ["O", 0.0168, 0.1213, 0.8019], ["O", 0.0172, 0.5351, 0.9663], ["O", 0.2739, 0.3717, 0.858], ["O", 0.3357, 0.0529, 0.6626]]}, "structure_after_r2scan": {"lattice_angstrom": [[9.567, 5.524, 0.0], [-9.567, 5.524, 0.0], [0.0, 0.0, 48.521]], "sites_fractional": [["Ga", 0.9996, 0.4974, 0.5793], ["Ga", 0.1664, 0.8314, 0.5775], ["Ga", 0.997, 0.9999, 0.5795], ["Ga", 0.1702, 0.3298, 0.5765], ["Ga", 0.3306, 0.6616, 0.5776], ["Ga", 0.3355, 0.1617, 0.5771], ["Ga", 0.5021, 0.5009, 0.5781], ["Ga", 0.6607, 0.8349, 0.5784], ["Ga", 0.4974, 0.998, 0.5759], ["Ga", 0.6821, 0.3261, 0.5796], ["Ga", 0.8274, 0.6695, 0.5808], ["Ga", 0.8285, 0.1749, 0.5796], ["N", 0.1642, 0.6629, 0.5648], ["N", 0.3312, 0.996, 0.5635], ["N", 0.1694, 0.1642, 0.5639], ["N", 0.3346, 0.498, 0.5641], ["N", 0.4936, 0.8294, 0.5644], ["N", 0.5091, 0.3327, 0.5678], ["N", 0.6636, 0.6696, 0.5644], ["N", 0.8294, 0.0042, 0.5669], ["N", 0.6626, 0.1607, 0.5627], ["N", 0.8345, 0.5026, 0.5668], ["N", 0.9982, 0.8322, 0.5663], ["N", 0.0024, 0.3323, 0.5657], ["Ga", 0.1663, 0.6661, 0.5249], ["Ga", 0.3328, 0.9993, 0.5241], ["Ga", 0.1667, 0.166, 0.5245], ["Ga", 0.3338, 0.5, 0.5244], ["Ga", 0.4992, 0.8325, 0.5246], ["Ga", 0.502, 0.3335, 0.5259], ["Ga", 0.6666, 0.6674, 0.5249], ["Ga", 0.8327, 0.0011, 0.5259], ["Ga", 0.6664, 0.1663, 0.5237], ["Ga", 0.8334, 0.5011, 0.5258], ["Ga", 0.9994, 0.8331, 0.5257], ["Ga", 0.0002, 0.3332, 0.5252], ["N", 0.0, 0.5, 0.5115], ["N", 0.1667, 0.8333, 0.5115], ["N", 0.0, 0.0, 0.5115], ["N", 0.1667, 0.3333, 0.5115], ["N", 0.3333, 0.6667, 0.5115], ["N", 0.3333, 0.1667, 0.5115], ["N", 0.5, 0.5, 0.5115], ["N", 0.6667, 0.8333, 0.5115], ["N", 0.5, 0.0, 0.5115], ["N", 0.6667, 0.3333, 0.5115], ["N", 0.8333, 0.6667, 0.5115], ["N", 0.8333, 0.1667, 0.5115], ["Ga", 0.0, 0.5, 0.4712], ["Ga", 0.1667, 0.8333, 0.4712], ["Ga", 0.0, 0.0, 0.4712], ["Ga", 0.1667, 0.3333, 0.4712], ["Ga", 0.3333, 0.6667, 0.4712], ["Ga", 0.3333, 0.1667, 0.4712], ["Ga", 0.5, 0.5, 0.4712], ["Ga", 0.6667, 0.8333, 0.4712], ["Ga", 0.5, 0.0, 0.4712], ["Ga", 0.6667, 0.3333, 0.4712], ["Ga", 0.8333, 0.6667, 0.4712], ["Ga", 0.8333, 0.1667, 0.4712], ["N", 0.1667, 0.6667, 0.458], ["N", 0.3333, 1.0, 0.458], ["N", 0.1667, 0.1667, 0.458], ["N", 0.3333, 0.5, 0.458], ["N", 0.5, 0.8333, 0.458], ["N", 0.5, 0.3333, 0.458], ["N", 0.6667, 0.6667, 0.458], ["N", 0.8333, 1.0, 0.458], ["N", 0.6667, 0.1667, 0.458], ["N", 0.8333, 0.5, 0.458], ["N", 0.0, 0.8333, 0.458], ["N", 1.0, 0.3333, 0.458], ["Ga", 0.1667, 0.6667, 0.4177], ["Ga", 0.3333, 1.0, 0.4177], ["Ga", 0.1667, 0.1667, 0.4177], ["Ga", 0.3333, 0.5, 0.4177], ["Ga", 0.5, 0.8333, 0.4177], ["Ga", 0.5, 0.3333, 0.4177], ["Ga", 0.6667, 0.6667, 0.4177], ["Ga", 0.8333, 1.0, 0.4177], ["Ga", 0.6667, 0.1667, 0.4177], ["Ga", 0.8333, 0.5, 0.4177], ["Ga", 0.0, 0.8333, 0.4177], ["Ga", 1.0, 0.3333, 0.4177], ["N", 0.0, 0.5, 0.4045], ["N", 0.1667, 0.8333, 0.4045], ["N", 0.0, 0.0, 0.4045], ["N", 0.1667, 0.3333, 0.4045], ["N", 0.3333, 0.6667, 0.4045], ["N", 0.3333, 0.1667, 0.4045], ["N", 0.5, 0.5, 0.4045], ["N", 0.6667, 0.8333, 0.4045], ["N", 0.5, 0.0, 0.4045], ["N", 0.6667, 0.3333, 0.4045], ["N", 0.8333, 0.6667, 0.4045], ["N", 0.8333, 0.1667, 0.4045], ["Ga", 0.0, 0.5, 0.3642], ["Ga", 0.1667, 0.8333, 0.3642], ["Ga", 0.0, 0.0, 0.3642], ["Ga", 0.1667, 0.3333, 0.3642], ["Ga", 0.3333, 0.6667, 0.3642], ["Ga", 0.3333, 0.1667, 0.3642], ["Ga", 0.5, 0.5, 0.3642], ["Ga", 0.6667, 0.8333, 0.3642], ["Ga", 0.5, 0.0, 0.3642], ["Ga", 0.6667, 0.3333, 0.3642], ["Ga", 0.8333, 0.6667, 0.3642], ["Ga", 0.8333, 0.1667, 0.3642], ["N", 0.1667, 0.6667, 0.351], ["N", 0.3333, 1.0, 0.351], ["N", 0.1667, 0.1667, 0.351], ["N", 0.3333, 0.5, 0.351], ["N", 0.5, 0.8333, 0.351], ["N", 0.5, 0.3333, 0.351], ["N", 0.6667, 0.6667, 0.351], ["N", 0.8333, 1.0, 0.351], ["N", 0.6667, 0.1667, 0.351], ["N", 0.8333, 0.5, 0.351], ["N", 0.0, 0.8333, 0.351], ["N", 1.0, 0.3333, 0.351], ["H", 0.3333, 1.0, 0.3299], ["H", 0.1667, 0.1667, 0.3299], ["H", 0.3333, 0.5, 0.3299], ["H", 0.5, 0.8333, 0.3299], ["H", 0.6667, 0.6667, 0.3299], ["H", 0.6667, 0.1667, 0.3299], ["H", 0.8333, 0.5, 0.3299], ["H", 0.0, 0.8333, 0.3299], ["H", 1.0, 0.3333, 0.3299], ["Ga", 0.0004, 0.5031, 0.0034], ["Ga", 0.1688, 0.8314, 0.0], ["Ga", 0.0089, 0.004, 0.9976], ["Ga", 0.1738, 0.331, 0.0009], ["Ga", 0.3291, 0.6643, 0.0034], ["Ga", 0.3372, 0.1675, 0.9991], ["Ga", 0.5026, 0.5084, 0.9987], ["Ga", 0.6662, 0.8349, 0.0011], ["Ga", 0.5045, 0.0017, 0.9969], ["Ga", 0.6665, 0.3386, 0.9984], ["Ga", 0.831, 0.6677, 0.9997], ["Ga", 0.8348, 0.1674, 0.0054], ["N", 0.1667, 0.6679, 0.0159], ["N", 0.3379, 0.0001, 0.0118], ["N", 0.1724, 0.1664, 0.0141], ["N", 0.3354, 0.5011, 0.0142], ["N", 0.4977, 0.8355, 0.0127], ["N", 0.501, 0.3391, 0.0121], ["N", 0.6667, 0.67, 0.014], ["N", 0.8381, 0.0015, 0.0127], ["N", 0.6677, 0.1704, 0.0124], ["N", 0.8311, 0.5, 0.0134], ["N", 0.0016, 0.8333, 0.0118], ["N", 0.0047, 0.3342, 0.0126], ["Ga", 0.1671, 0.6678, 0.055], ["Ga", 0.3341, 0.0001, 0.0527], ["Ga", 0.1677, 0.166, 0.0536], ["Ga", 0.3344, 0.4998, 0.054], ["Ga", 0.4997, 0.8345, 0.0534], ["Ga", 0.4995, 0.3344, 0.0527], ["Ga", 0.6662, 0.6662, 0.0537], ["Ga", 0.8347, 0.9987, 0.0537], ["Ga", 0.6648, 0.1672, 0.0536], ["Ga", 0.8317, 0.5, 0.0536], ["Ga", 0.0002, 0.8333, 0.0527], ["Ga", 0.0022, 0.3344, 0.0542], ["N", 0.0, 0.5, 0.0667], ["N", 0.1667, 0.8333, 0.0667], ["N", 0.0, 0.0, 0.0667], ["N", 0.1667, 0.3333, 0.0667], ["N", 0.3333, 0.6667, 0.0667], ["N", 0.3333, 0.1667, 0.0667], ["N", 0.5, 0.5, 0.0667], ["N", 0.6667, 0.8333, 0.0667], ["N", 0.5, 0.0, 0.0667], ["N", 0.6667, 0.3333, 0.0667], ["N", 0.8333, 0.6667, 0.0667], ["N", 0.8333, 0.1667, 0.0667], ["Ga", 0.0, 0.5, 0.1071], ["Ga", 0.1667, 0.8333, 0.1071], ["Ga", 0.0, 0.0, 0.1071], ["Ga", 0.1667, 0.3333, 0.1071], ["Ga", 0.3333, 0.6667, 0.1071], ["Ga", 0.3333, 0.1667, 0.1071], ["Ga", 0.5, 0.5, 0.1071], ["Ga", 0.6667, 0.8333, 0.1071], ["Ga", 0.5, 0.0, 0.1071], ["Ga", 0.6667, 0.3333, 0.1071], ["Ga", 0.8333, 0.6667, 0.1071], ["Ga", 0.8333, 0.1667, 0.1071], ["N", 0.1667, 0.6667, 0.1202], ["N", 0.3333, 1.0, 0.1202], ["N", 0.1667, 0.1667, 0.1202], ["N", 0.3333, 0.5, 0.1202], ["N", 0.5, 0.8333, 0.1202], ["N", 0.5, 0.3333, 0.1202], ["N", 0.6667, 0.6667, 0.1202], ["N", 0.8333, 1.0, 0.1202], ["N", 0.6667, 0.1667, 0.1202], ["N", 0.8333, 0.5, 0.1202], ["N", 0.0, 0.8333, 0.1202], ["N", 1.0, 0.3333, 0.1202], ["Ga", 0.1667, 0.6667, 0.1606], ["Ga", 0.3333, 1.0, 0.1606], ["Ga", 0.1667, 0.1667, 0.1606], ["Ga", 0.3333, 0.5, 0.1606], ["Ga", 0.5, 0.8333, 0.1606], ["Ga", 0.5, 0.3333, 0.1606], ["Ga", 0.6667, 0.6667, 0.1606], ["Ga", 0.8333, 1.0, 0.1606], ["Ga", 0.6667, 0.1667, 0.1606], ["Ga", 0.8333, 0.5, 0.1606], ["Ga", 0.0, 0.8333, 0.1606], ["Ga", 1.0, 0.3333, 0.1606], ["N", 0.0, 0.5, 0.1738], ["N", 0.1667, 0.8333, 0.1738], ["N", 0.0, 0.0, 0.1738], ["N", 0.1667, 0.3333, 0.1738], ["N", 0.3333, 0.6667, 0.1738], ["N", 0.3333, 0.1667, 0.1738], ["N", 0.5, 0.5, 0.1738], ["N", 0.6667, 0.8333, 0.1738], ["N", 0.5, 0.0, 0.1738], ["N", 0.6667, 0.3333, 0.1738], ["N", 0.8333, 0.6667, 0.1738], ["N", 0.8333, 0.1667, 0.1738], ["Ga", 0.0, 0.5, 0.2141], ["Ga", 0.1667, 0.8333, 0.2141], ["Ga", 0.0, 0.0, 0.2141], ["Ga", 0.1667, 0.3333, 0.2141], ["Ga", 0.3333, 0.6667, 0.2141], ["Ga", 0.3333, 0.1667, 0.2141], ["Ga", 0.5, 0.5, 0.2141], ["Ga", 0.6667, 0.8333, 0.2141], ["Ga", 0.5, 0.0, 0.2141], ["Ga", 0.6667, 0.3333, 0.2141], ["Ga", 0.8333, 0.6667, 0.2141], ["Ga", 0.8333, 0.1667, 0.2141], ["N", 0.1667, 0.6667, 0.2273], ["N", 0.3333, 1.0, 0.2273], ["N", 0.1667, 0.1667, 0.2273], ["N", 0.3333, 0.5, 0.2273], ["N", 0.5, 0.8333, 0.2273], ["N", 0.5, 0.3333, 0.2273], ["N", 0.6667, 0.6667, 0.2273], ["N", 0.8333, 1.0, 0.2273], ["N", 0.6667, 0.1667, 0.2273], ["N", 0.8333, 0.5, 0.2273], ["N", 0.0, 0.8333, 0.2273], ["N", 1.0, 0.3333, 0.2273], ["H", 0.3333, 1.0, 0.2483], ["H", 0.1667, 0.1667, 0.2483], ["H", 0.3333, 0.5, 0.2483], ["H", 0.5, 0.8333, 0.2483], ["H", 0.6667, 0.6667, 0.2483], ["H", 0.6667, 0.1667, 0.2483], ["H", 0.8333, 0.5, 0.2483], ["H", 0.0, 0.8333, 0.2483], ["H", 1.0, 0.3333, 0.2483], ["O", 0.1896, 0.3941, 0.7116], ["Al", 0.3307, 0.55, 0.845], ["O", 0.6498, 0.2688, 0.6934], ["O", 0.2686, 0.6109, 0.9656], ["O", 0.1282, 0.2247, 0.758], ["Al", 0.3219, 0.4962, 0.9479], ["Al", 0.256, 0.0017, 0.732], ["O", 0.0601, 0.9288, 0.7347], ["Al", 0.9122, 0.4336, 0.7459], ["O", 0.2676, 0.124, 0.7055], ["O", 0.0499, 0.0361, 0.9619], ["Al", 0.4742, 0.1198, 0.8275], ["P", 0.1937, 0.0605, 0.6787], ["Al", 0.2416, 0.7279, 0.7374], ["O", 0.8817, 0.4686, 0.7108], ["O", 0.1865, 0.789, 0.9633], ["O", 0.2843, 0.0919, 0.7654], ["Al", 0.7043, 0.905, 0.7315], ["Al", 0.8214, 0.1166, 0.6817], ["Al", 0.3425, 0.9774, 0.6318], ["O", 0.6363, 0.794, 0.9165], ["Al", 0.6453, 0.6846, 0.6299], ["Al", 0.1697, 0.6606, 0.6308], ["O", 0.7174, 0.0431, 0.6542], ["O", 0.8148, 0.1302, 0.8421], ["O", 0.9699, 0.3135, 0.7543], ["O", 0.6465, 0.3366, 0.9602], ["O", 0.9708, 0.1221, 0.6971], ["O", 0.0199, 0.5102, 0.6176], ["O", 0.4954, 0.5646, 0.7133], ["O", 0.5561, 0.5021, 0.7717], ["Al", 0.8178, 0.0332, 0.8132], ["O", 0.5927, 0.675, 0.6631], ["O", 0.5758, 0.7785, 0.7509], ["O", 0.9821, 0.5198, 0.863], ["O", 0.3358, 0.6931, 0.708], ["O", 0.8149, 0.4376, 0.7794], ["O", 0.661, 0.6848, 0.8652], ["O", 0.1522, 0.6583, 0.665], ["Al", 0.8955, 0.367, 0.6392], ["Al", 0.5212, 0.2695, 0.8796], ["Al", 0.6138, 0.1472, 0.721], ["Al", 0.7217, 0.2441, 0.7797], ["O", 0.0446, 0.942, 0.6811], ["O", 0.0614, 0.9262, 0.7917], ["O", 0.6194, 0.8246, 0.6162], ["O", 0.8153, 0.4347, 0.6599], ["Al", 0.6509, 0.6853, 0.8268], ["O", 0.7921, 0.276, 0.6086], ["O", 0.6834, 0.5808, 0.9186], ["Al", 0.3902, 0.0188, 0.7756], ["Al", 0.1455, 0.9134, 0.8218], ["O", 0.6941, 0.4181, 0.8738], ["O", 0.3288, 0.5002, 0.7641], ["Al", 0.5083, 0.1701, 0.9441], ["O", 0.3103, 0.1203, 0.6146], ["O", 0.6548, 0.836, 0.9639], ["O", 0.7057, 0.5243, 0.6923], ["O", 0.7812, 0.6419, 0.9634], ["Al", 0.5678, 0.8866, 0.9378], ["O", 0.016, 0.0403, 0.6153], ["O", 0.7944, 0.235, 0.8854], ["O", 0.3001, 0.625, 0.6158], ["Al", 0.1091, 0.2925, 0.6814], ["O", 0.4931, 0.5551, 0.9611], ["O", 0.7769, 0.1197, 0.7861], ["Al", 0.7388, 0.5502, 0.7829], ["Al", 0.3036, 0.682, 0.8997], ["O", 0.2187, 0.3315, 0.964], ["O", 0.6977, 0.044, 0.7117], ["O", 0.5889, 0.1262, 0.8542], ["O", 0.3263, 0.9793, 0.8136], ["Al", 0.2646, 0.2211, 0.84], ["O", 0.4106, 0.8109, 0.9227], ["O", 0.4923, 0.5305, 0.6157], ["Al", 0.6002, 0.7914, 0.8804], ["O", 0.8713, 0.982, 0.749], ["O", 0.194, 0.5792, 0.8355], ["O", 0.4099, 0.8813, 0.6566], ["O", 0.2151, 0.2209, 0.9131], ["O", 0.5006, 0.011, 0.6137], ["O", 0.5453, 0.0318, 0.9587], ["O", 0.7224, 0.5882, 0.8167], ["Al", 0.6561, 0.6522, 0.6937], ["O", 0.4556, 0.5674, 0.8205], ["O", 0.0859, 0.7388, 0.8341], ["P", 0.7164, 0.1153, 0.8649], ["Al", 0.1976, 0.1695, 0.9462], ["Al", 0.1546, 0.3993, 0.7477], ["Al", 0.5041, 0.6014, 0.7492], ["Al", 0.6422, 0.5399, 0.8835], ["O", 0.6583, 0.9727, 0.8795], ["O", 0.772, 0.8258, 0.7069], ["O", 0.8594, 0.4675, 0.9193], ["O", 0.7878, 0.6826, 0.6161], ["O", 0.1468, 0.6213, 0.9227], ["O", 0.2146, 0.3288, 0.6141], ["O", 0.5526, 0.1608, 0.7946], ["Al", 0.3008, 0.3685, 0.8937], ["Al", 0.5685, 0.9298, 0.6379], ["O", 0.1493, 0.0461, 0.8421], ["O", 0.9583, 0.2866, 0.6636], ["O", 0.3509, 0.1601, 0.9606], ["O", 0.7096, 0.8594, 0.8214], ["O", 0.2056, 0.8225, 0.6148], ["Al", 0.956, 0.9609, 0.711], ["Al", 0.9421, 0.1532, 0.7672], ["O", 0.3018, 0.509, 0.913], ["O", 0.4526, 0.063, 0.7373], ["O", 0.3005, 0.8426, 0.7649], ["O", 0.2123, 0.7276, 0.8756], ["Al", 0.2856, 0.7858, 0.684], ["Al", 0.846, 0.4168, 0.8856], ["Al", 0.9491, 0.8604, 0.7633], ["O", 0.2319, 0.8476, 0.7124], ["O", 0.1887, 0.1861, 0.6627], ["Al", 0.1792, 0.1606, 0.626], ["O", 0.4272, 0.2236, 0.8481], ["O", 0.4195, 0.6771, 0.8722], ["O", 0.7282, 0.2624, 0.7444], ["Al", 0.1606, 0.1279, 0.7832], ["O", 0.2763, 0.4586, 0.6646], ["O", 0.1089, 0.5568, 0.7453], ["Al", 0.659, 0.6897, 0.9427], ["Al", 0.7558, 0.4993, 0.9395], ["P", 0.1175, 0.6435, 0.8516], ["O", 0.29, 0.2774, 0.8052], ["P", 0.764, 0.425, 0.6898], ["Al", 0.3297, 0.4927, 0.6304], ["O", 0.4709, 0.4006, 0.8889], ["Al", 0.3388, 0.5422, 0.6974], ["P", 0.1493, 0.6432, 0.9526], ["O", 0.5084, 0.1812, 0.9097], ["O", 0.8285, 0.6901, 0.7613], ["Al", 0.4012, 0.4452, 0.7915], ["O", 0.9884, 0.1061, 0.7996], ["O", 0.0118, 0.5317, 0.9661], ["O", 0.2598, 0.369, 0.8581], ["O", 0.2792, 0.0161, 0.6617]]}, "definitions": "The barrier for holes is the channel's valence edge less the insulator's, and that for electrons is the insulator's conduction edge less the channel's. By our own rule, the glass's valence edge passes over one filled level for every 20 anions, which in oxides usually puts it 0.2 to 0.7 eV under the highest, and with nitrogen can put it further. Its conduction edge passes over up to as many empty levels that are spread over fewer than ten atoms.", "run_times": ["r²SCAN and HSE06 on the channel's crystal (4 atoms): 11 s on 16 vCPUs (Intel Xeon).", "melt, quench and vibrations of the glass with PET-MAD, 6 runs (125 atoms): 2,635 to 2,903 s each on 4 vCPUs (AMD EPYC).", "r²SCAN relaxation of the glass in the DFT code, 6 runs (125 atoms): 137 to 441 s each on 16 vCPUs (AMD EPYC, Intel Xeon).", "levels of the glass in the DFT code, once with HSE06 and twice with dielectric-dependent PBE0, 6 runs (125 atoms): 183 to 365 s each on 16 vCPUs (AMD EPYC, Intel Xeon).", "melt and quench of the insulator on the channel with PET-MAD, 10 runs (307 atoms): 667 to 1,964 s each on 16 vCPUs (AMD EPYC, Intel Xeon).", "r²SCAN relaxation of the stack in the DFT code, 10 runs (397 atoms): 313 to 901 s each on 16 vCPUs (AMD EPYC, Intel Xeon)."]}